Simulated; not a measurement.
{"material": "amorphous SiO₂/largely crystalline HfO₂ with an oxide layer of 50% Cs and 50% Te", "family": "dipole layers between amorphous silica and largely crystalline hafnia", "design": {"dopant": "Te", "codopant": "Cs", "share": 50}, "added_cations_1e14_per_cm2": {"Cs": 3.63, "Te": 3.63}, "method": "Learned potentials made this structure. NEP89 quenched the two films, and PET-MAD relaxed them, and then, with every mass set to 25 u, melted the middle of the stack at 5000 K, held it at 3200 K for 4.5 ps, cooled it to 1400 K in 9 ps and then to 100 K, and relaxed it. r²SCAN at 500 eV (PAW, Γ point, dipole correction) then relaxed it for up to 12 steps, towards 0.12 eV/Å. Atoms tagged 0 stayed where the potentials put them, and those tagged 2 moved as one body. The undoped stacks' and crystalline oxides' values were calculated beforehand in the DFT code, with the same PAW files. A threshold shift is the vacuum step of a blank, which is the same stack with a layer of HfO₂, less this stack's.", "check_against_measurements": "This method missed its check: for six elements, differences between mean shifts were 0.32 V off, where 0.25 was allowed and predicting no change gives 0.44. That supports a large change's direction, and not its size. The other quantities are unchecked. No measured shift was compared for Cs. No measured shift was compared for Te.", "limits": "There is no silicon channel, gate metal or fixed charge, and the layer was put at the interface by hand. The potentials have no explicit long-range electrostatics. PET-MAD's energies favour large dipoles more than r²SCAN's do, so it probably exaggerates differences between layers. The slab's free faces can set its gap. The melt's height is fixed by an assumed volume for each oxide, which the added thickness mostly repeats.", "note": "This is one small glass. Its step scatters from glass to glass by 0.6 to 1.2 V, depending on the layer, so only the mean of many is a prediction. A state's shares are as the DFT code divides it among the atoms, and another division would give other shares.", "zero_of_the_shifts": "The blank only adds HfO₂ to HfO₂, which should shift nothing, yet its vacuum step lies 0.26 ± 0.05 V from that of the stack with no layer, for an unknown cause. So the zero of these shifts is unsure by about that much, and those from the blank were mostly more negative than the measured ones.", "threshold_shift_of_all_cells_V": {"mean": -1.445, "standard_error": 0.093, "cells": 127, "mean_from_the_stack_with_no_layer": -1.183}, "r2SCAN": {"vacuum_step_hafnia_less_silica_eV": 2.646, "slab_gap_eV": 1.62, "highest_filled_state_shares": {"O": 0.95, "Si": 0.0, "Hf": 0.05, "Cs": 0.0, "Te": 0.0}, "lowest_empty_state_shares": {"O": 0.7, "Si": 0.29, "Hf": 0.0, "Cs": 0.01, "Te": 0.0}, "threshold_shift_V": -3.442, "largest_force_left_eV_per_angstrom": 0.11, "dopants": {"Cs": {"effective_coordination_number": 5.68, "oxygen_bond_angstrom": 3.045, "share_of_its_oxygens_on_Si": 0.25, "share_of_its_oxygens_on_Hf": 0.55}, "Te": {"effective_coordination_number": 2.99, "oxygen_bond_angstrom": 1.886, "share_of_its_oxygens_on_Si": 0.0, "share_of_its_oxygens_on_Hf": 0.55}}, "Si_O_Si_bridges": 48, "oxygens_on_one_Si": 0, "O_O_bonds": 0}, "structure_from_the_learned_potentials": {"cell_angstrom": [10.5, 10.5, 30.0], "elements": "O Si O O Si O O O Si O O O Si Si O O Si O O Si Si Si O O O O O O O Si Si O O Si O Si Si O Si O O O O O O O Si O O Si O Si O Si O Si O O O Si O O O Si O O Si Si O O O O O O Hf O O Hf O Hf O Hf O O Hf O O O O O O Hf O O Hf Hf O O Hf O Hf O O O O O O Hf Hf Hf O Hf O Hf Hf O Hf O O O O Hf O O O Hf Hf O O Hf O O O Hf O O Hf O O O Hf O O O O Cs O O Te O O Te O Cs O Cs O Cs Te O Te O", "tags": "111010011110011110000000011011011100110100001000111110100110100100001011222122221211212122112121111122112111112221121122112212211222121112221221111111111111111111", "positions_angstrom": [[0.433, 8.437, 12.276], [9.731, 9.473, 11.884], [5.966, 6.171, 9.022], [5.727, 4.44, 7.203], [4.128, 8.216, 11.548], [9.86, 3.636, 5.804], [4.069, 10.345, 7.542], [6.506, 10.159, 11.074], [0.717, 1.579, 11.739], [6.856, 3.92, 9.62], [5.638, 7.992, 12.207], [3.89, 1.062, 5.2], [5.192, 7.603, 5.988], [6.161, 1.188, 10.755], [0.958, 4.672, 9.845], [3.245, 5.717, 9.023], [1.637, 5.97, 9.105], [2.062, 2.992, 5.552], [9.553, 6.292, 5.962], [6.739, 4.906, 8.361], [4.602, 10.347, 5.997], [10.162, 10.208, 6.43], [0.714, 2.523, 7.74], [4.682, 3.587, 5.116], [3.867, 2.398, 7.458], [7.545, 7.884, 10.317], [2.242, 1.304, 12.202], [0.279, 1.008, 5.632], [8.939, 2.341, 9.08], [8.513, 8.658, 9.243], [3.622, 2.554, 5.839], [1.352, 7.236, 10.106], [4.859, 1.585, 11.683], [6.987, 8.716, 11.593], [6.201, 0.14, 6.164], [4.479, 6.776, 8.831], [1.324, 7.203, 11.725], [0.605, 1.413, 10.147], [4.22, 1.172, 8.484], [3.213, 0.984, 9.747], [7.399, 4.626, 5.228], [4.439, 8.884, 5.29], [8.222, 4.952, 7.675], [5.248, 6.187, 5.193], [5.692, 1.339, 9.202], [1.017, 6.368, 7.669], [5.783, 4.693, 5.611], [9.318, 7.638, 8.297], [0.608, 5.789, 12.158], [0.162, 4.487, 11.264], [3.672, 9.734, 11.746], [3.48, 0.774, 11.332], [10.2, 0.464, 12.381], [8.778, 4.847, 6.128], [8.299, 8.984, 12.562], [7.301, 9.563, 6.667], [8.658, 9.953, 5.888], [0.491, 3.14, 12.11], [6.936, 6.154, 17.274], [10.303, 7.266, 7.053], [7.428, 2.099, 11.207], [10.142, 0.188, 7.984], [4.367, 7.405, 7.358], [8.151, 3.173, 10.21], [7.586, 9.566, 8.27], [0.325, 8.695, 6.399], [10.347, 1.604, 8.751], [0.586, 2.57, 6.124], [9.073, 4.296, 10.942], [6.732, 8.081, 6.265], [9.487, 9.493, 10.274], [4.284, 7.901, 9.98], [8.731, 9.42, 22.87], [5.231, 6.697, 23.069], [1.732, 8.171, 24.455], [6.988, 8.024, 20.912], [3.473, 1.775, 24.879], [10.478, 0.334, 23.349], [5.224, 4.167, 22.873], [10.478, 5.583, 23.356], [7.011, 5.337, 21.162], [5.233, 8.17, 24.46], [3.456, 5.316, 21.211], [10.457, 2.792, 21.005], [6.979, 0.333, 23.356], [3.455, 8.023, 20.969], [6.977, 1.772, 24.884], [5.122, 10.308, 18.942], [10.481, 9.466, 24.822], [1.729, 6.696, 23.067], [4.777, 6.964, 15.08], [8.736, 3.916, 20.735], [1.728, 1.447, 23.063], [6.896, 0.054, 21.109], [8.725, 2.919, 24.46], [1.716, 9.14, 20.736], [10.48, 0.063, 21.219], [6.887, 1.083, 17.396], [7.095, 1.351, 19.484], [5.205, 5.157, 19.273], [1.726, 2.918, 24.456], [6.984, 9.466, 24.832], [8.833, 5.242, 19.215], [3.464, 2.794, 21.028], [3.481, 7.027, 24.879], [1.723, 2.522, 19.268], [3.57, 0.048, 21.156], [5.236, 3.847, 20.761], [0.012, 1.326, 19.522], [3.444, 6.52, 19.523], [10.478, 1.772, 24.88], [3.479, 5.583, 23.354], [8.73, 6.697, 23.068], [3.385, 1.35, 19.538], [1.72, 3.903, 20.77], [8.728, 1.45, 23.067], [10.481, 6.555, 19.688], [6.509, 8.836, 16.781], [3.483, 9.469, 24.83], [10.482, 7.024, 24.883], [8.75, 2.511, 19.158], [8.728, 9.137, 20.73], [5.236, 9.417, 22.874], [5.229, 1.446, 23.07], [7.023, 2.801, 20.982], [8.732, 8.17, 24.457], [6.978, 5.582, 23.357], [10.452, 5.316, 21.279], [1.643, 7.732, 19.189], [3.478, 0.333, 23.353], [6.969, 4.215, 24.834], [1.735, 9.418, 22.869], [3.308, 1.383, 17.411], [5.225, 2.921, 24.458], [3.448, 9.059, 16.756], [10.465, 8.025, 21.087], [5.218, 9.084, 20.698], [8.72, 4.169, 22.876], [6.983, 7.023, 24.884], [1.726, 4.168, 22.873], [6.964, 6.523, 19.429], [10.471, 4.215, 24.83], [3.474, 4.218, 24.831], [5.206, 7.642, 19.228], [1.63, 5.261, 19.306], [9.412, 9.276, 16.72], [6.816, 5.198, 14.685], [8.79, 10.499, 19.263], [5.453, 10.357, 16.99], [0.224, 1.337, 17.349], [2.913, 7.3, 12.206], [3.126, 7.408, 16.022], [1.809, 3.017, 15.598], [4.973, 4.638, 12.587], [5.23, 2.339, 19.296], [9.14, 3.782, 16.516], [8.798, 7.723, 19.161], [4.841, 3.776, 16.682], [1.787, 1.302, 16.249], [1.702, 0.011, 19.305], [6.748, 6.85, 15.55], [3.402, 6.236, 17.41]]}, "structure_after_r2SCAN": {"cell_angstrom": [10.5, 10.5, 30.0], "elements": "O Si O O Si O O O Si O O O Si Si O O Si O O Si Si Si O O O O O O O Si Si O O Si O Si Si O Si O O O O O O O Si O O Si O Si O Si O Si O O O Si O O O Si O O Si Si O O O O O O Hf O O Hf O Hf O Hf O O Hf O O O O O O Hf O O Hf Hf O O Hf O Hf O O O O O O Hf Hf Hf O Hf O Hf Hf O Hf O O O O Hf O O O Hf Hf O O Hf O O O Hf O O Hf O O O Hf O O O O Cs O O Te O O Te O Cs O Cs O Cs Te O Te O", "tags": "111010011110011110000000011011011100110100001000111110100110100100001011222122221211212122112121111122112111112221121122112212211222121112221221111111111111111111", "positions_angstrom": [[0.417, 8.435, 12.263], [9.714, 9.472, 11.886], [5.977, 6.187, 8.977], [5.727, 4.44, 7.203], [4.122, 8.165, 11.572], [9.86, 3.636, 5.804], [4.069, 10.345, 7.542], [6.506, 10.133, 11.015], [0.707, 1.57, 11.752], [6.854, 3.894, 9.581], [5.628, 8.004, 12.214], [3.89, 1.062, 5.2], [5.192, 7.603, 5.988], [6.152, 1.17, 10.754], [0.956, 4.667, 9.832], [3.239, 5.718, 8.988], [1.636, 5.971, 9.112], [2.062, 2.992, 5.552], [9.553, 6.292, 5.962], [6.739, 4.906, 8.361], [4.602, 10.347, 5.997], [10.162, 10.208, 6.43], [0.714, 2.523, 7.74], [4.682, 3.587, 5.116], [3.867, 2.398, 7.458], [7.54, 7.868, 10.313], [2.237, 1.283, 12.162], [0.279, 1.008, 5.632], [8.938, 2.347, 9.049], [8.505, 8.651, 9.259], [3.622, 2.554, 5.839], [1.327, 7.234, 10.094], [4.844, 1.527, 11.67], [6.97, 8.702, 11.596], [6.201, 0.14, 6.164], [4.479, 6.776, 8.831], [1.306, 7.202, 11.718], [0.589, 1.415, 10.147], [4.22, 1.172, 8.484], [3.203, 0.964, 9.724], [7.399, 4.626, 5.228], [4.439, 8.884, 5.29], [8.222, 4.952, 7.675], [5.248, 6.187, 5.193], [5.685, 1.343, 9.188], [1.017, 6.368, 7.669], [5.783, 4.693, 5.611], [9.318, 7.638, 8.297], [0.585, 5.784, 12.139], [0.146, 4.482, 11.25], [3.618, 9.68, 11.707], [3.47, 0.723, 11.314], [10.179, 0.463, 12.369], [8.778, 4.847, 6.128], [8.286, 8.988, 12.545], [7.301, 9.563, 6.667], [8.658, 9.953, 5.888], [0.504, 3.142, 12.086], [6.741, 5.831, 17.072], [10.303, 7.266, 7.053], [7.439, 2.058, 11.171], [10.142, 0.188, 7.984], [4.367, 7.405, 7.358], [8.136, 3.158, 10.203], [7.586, 9.566, 8.27], [0.325, 8.695, 6.399], [10.347, 1.604, 8.751], [0.586, 2.57, 6.124], [9.068, 4.282, 10.91], [6.732, 8.081, 6.265], [9.489, 9.485, 10.266], [4.288, 7.876, 9.987], [8.544, 9.064, 22.742], [5.044, 6.341, 22.941], [1.545, 7.815, 24.327], [6.808, 7.665, 20.788], [3.286, 1.419, 24.751], [10.291, -0.021, 23.221], [5.037, 3.812, 22.744], [10.291, 5.228, 23.228], [6.828, 4.982, 21.025], [5.046, 7.814, 24.331], [3.274, 4.957, 21.068], [10.26, 2.439, 20.881], [6.792, -0.023, 23.228], [3.262, 7.664, 20.838], [6.79, 1.417, 24.756], [4.918, 9.958, 18.783], [10.294, 9.11, 24.694], [1.542, 6.34, 22.939], [4.451, 6.784, 14.921], [8.549, 3.579, 20.615], [1.541, 1.091, 22.935], [6.704, -0.309, 20.962], [8.538, 2.564, 24.332], [1.532, 8.805, 20.6], [10.304, -0.29, 21.072], [6.72, 0.703, 17.265], [6.924, 1.004, 19.381], [5.036, 4.811, 19.154], [1.539, 2.563, 24.328], [6.797, 9.11, 24.704], [8.637, 4.912, 19.076], [3.274, 2.439, 20.9], [3.294, 6.671, 24.751], [1.529, 2.186, 19.152], [3.379, -0.312, 21.007], [5.054, 3.492, 20.656], [-0.173, 0.998, 19.413], [3.262, 6.172, 19.413], [10.291, 1.416, 24.752], [3.292, 5.228, 23.226], [8.543, 6.341, 22.94], [3.188, 1.015, 19.425], [1.528, 3.566, 20.65], [8.541, 1.094, 22.938], [10.298, 6.222, 19.566], [6.291, 8.515, 16.555], [3.296, 9.113, 24.702], [10.295, 6.668, 24.755], [8.563, 2.183, 19.014], [8.546, 8.791, 20.612], [5.049, 9.061, 22.746], [5.042, 1.09, 22.942], [6.85, 2.441, 20.862], [8.545, 7.814, 24.328], [6.791, 5.226, 23.229], [10.264, 4.963, 21.132], [1.464, 7.401, 19.031], [3.291, -0.023, 23.225], [6.782, 3.859, 24.705], [1.548, 9.062, 22.741], [3.09, 1.15, 17.258], [5.038, 2.565, 24.33], [3.243, 8.782, 16.695], [10.287, 7.676, 20.951], [5.027, 8.728, 20.584], [8.533, 3.813, 22.747], [6.796, 6.667, 24.756], [1.539, 3.812, 22.745], [6.784, 6.188, 19.325], [10.284, 3.859, 24.701], [3.287, 3.862, 24.702], [5.025, 7.304, 19.095], [1.445, 4.925, 19.166], [9.132, 8.972, 16.639], [6.332, 4.847, 14.496], [8.614, 10.165, 19.142], [5.268, 10.028, 16.863], [0.045, 1.065, 17.177], [2.886, 7.256, 12.182], [2.877, 7.147, 15.991], [1.656, 2.432, 15.154], [3.528, 4.077, 13.524], [5.053, 1.981, 19.188], [9.004, 3.504, 16.478], [8.611, 7.4, 19.023], [4.915, 3.381, 16.756], [1.607, 0.859, 16.133], [1.516, -0.324, 19.144], [6.44, 6.483, 15.357], [3.271, 5.888, 17.259]]}, "run_times": ["melt and quench of 2 cells with the learned potential PET-MAD, 64 runs (162 atoms): 2,031 to 5,428 s each on 4 vCPUs (AMD EPYC, Intel Xeon).", "r²SCAN relaxation, 127 runs (162 atoms): 138 to 1,164 s each on 16 vCPUs (AMD EPYC, Intel Xeon).", "HSE06 single point, 4 runs (162 atoms): 661 to 1,314 s each on 16 vCPUs (AMD EPYC, Intel Xeon)."]}